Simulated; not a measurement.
{"formula": "VWMo2", "space_group": "P4/mmm", "property": "plasma frequency and Fermi velocity", "method": {"name": "r²SCAN", "program": "The DFT code and BoltzTraP2 26.3.1", "known_error": "In our tests on 28 metals, its plasma frequencies missed the measured ones by 13% in the median and were mostly too high, most of all in the magnets Fe and FeSn, at 1.7 and 2.6 times the measured."}, "notes": ["BoltzTraP2 interpolated the bands from 726 irreducible k-points. The sums over the Fermi surface are at 300 K, without spin–orbit coupling. The plasma frequency is Drude's, unscreened. All electrons are taken to have one mean free path λ, which isn't calculated. Correlations that make electrons heavier are left out."], "values": {"plasma_frequency_eV": 7.09, "rms_fermi_velocity_1e5_m_per_s": 8.05, "resistivity_times_mean_free_path_1e-16_ohm_m2": 8.46, "lowest_plasma_frequency_eV": 6.99, "highest_plasma_frequency_eV": 7.27, "resistivity_times_mean_free_path_along_best_axis_1e-16_ohm_m2": 7.97, "resistivity_times_mean_free_path_along_worst_axis_1e-16_ohm_m2": 8.73}, "structure": {"cell": {"a": 3.113, "c": 6.219}, "sites": [["V", "1a", 0, 0, 0], ["W", "1b", 0, 0, 0.5], ["Mo", "2h", 0.5, 0.5, 0.2447]], "relaxed_in": "r²SCAN", "starting_structure": "a calculated one from the Open Quantum Materials Database"}, "ground_state": {"method": "r²SCAN", "program": "dft", "energy_above_hull_meV_per_atom": 9, "magnetic_order": "none"}, "notes_on_the_results": {"notes": ["The plasma frequency is 6.99 eV in the ab plane and 7.27 along c, with a root mean square of 7.09. On their own k-mesh, these sums have 0.45 states per eV and atom at the Fermi level.", "The resistivity times λ is 8.73 × 10⁻¹⁶ Ω m² in the ab plane and 7.97 along c, with a harmonic mean of 8.46.", "The remaining notes are on the crystal's structure and ground state.", "The crystal lies 9 meV per atom above another structure of this formula, one from OQMD in space group Fm-3m."]}, "run_times": {"this_property": ["r²SCAN single point with band energies, 5 runs (4 atoms, 810 k-points): from 8 s (bands at 126 k-points) to 14 s (bands at 726 k-points) on 4 vCPUs (AMD EPYC), summing to 52 s.", "BoltzTraP2, band interpolation and Boltzmann transport, 3 runs (4 atoms, 6 bands): from 14 s (126 irreducible k-points) to 20 s (726 irreducible k-points) on 4 vCPUs (AMD EPYC), summing to 48 s.", "Together these used 6.7 vCPU-minutes."]}}